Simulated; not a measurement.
{"formula": "CuV2O6", "space_group": "C2/m", "property": "magnetic ground state among collinear orders", "method": {"name": "r²SCAN", "program": "dft", "known_error": "On insulators without a U in our tests, it told rightly whether a magnet has a net moment or is an antiferromagnet in 124 of 135, missed measured ordered moments by 0.4 μB on average, and gave an order to 9 of 22 that really have none. Its competing phases and elements may have used one too. Put on one zero, their energies agreed within 0.13 meV per atom in nine of ten, but about one magnetic run in fifty ended in another state."}, "notes": ["The moments are spins alone, and a site's is that within a sphere whose radius is about 0.4 of its atom's shortest bond.", "A label such as O1 counts that element's sites, in the structure's order."], "caution": "Some of these results are doubtful; see the notes after them.", "values": {"magnetic_order": "antiferromagnetic", "kind_of_order_is_decided_in_this_method": true, "net_moment_μB_per_formula_unit": 0.0, "site_moments_μB": {"Cu": [0.66, -0.66], "O1": [0.06, -0.06]}, "list_of_orders": [{"order": "the ground state's order (spins opposed in none of the Cu–Cu pairs at 3.50 Å, all at 4.92 Å and all at 6.51 Å)", "energy_meV_per_magnetic_atom": -3.9}, {"order": "spins opposed in none of the Cu–Cu pairs at 3.50 Å, none at 4.92 Å and all at 6.51 Å", "energy_meV_per_magnetic_atom": -2.8}, {"order": "spins opposed in half of the Cu–Cu pairs at 3.50 Å, 3/4 at 4.92 Å and all at 6.51 Å", "energy_meV_per_magnetic_atom": -2.4}, {"order": "spins opposed in half of the Cu–Cu pairs at 3.50 Å, 1/4 at 4.92 Å and all at 6.51 Å", "energy_meV_per_magnetic_atom": -1.7}, {"order": "spins opposed in all of the Cu–Cu pairs at 3.50 Å, half at 4.92 Å and all at 6.51 Å", "energy_meV_per_magnetic_atom": -0.7}, {"order": "parallel spins", "energy_meV_per_magnetic_atom": 0}]}, "structure": {"cell": {"a": 9.199, "b": 3.502, "c": 6.507, "beta": 109.02}, "sites": [["Cu", "2a", 0, 0, 0], ["V", "4i", 0.1986, 0, 0.6646], ["O", "4i", 0.0372, 0, 0.7337], ["O", "4i", 0.3033, 0, 0.4278], ["O", "4i", 0.3464, 0, 0.892]], "relaxed_in": "r²SCAN", "starting_structure": "a calculated one from the Open Quantum Materials Database"}, "ground_state": {"method": "r²SCAN", "program": "dft", "energy_above_hull_meV_per_atom": 8}, "notes_on_the_results": {"notes": ["By their coarse meshes of k-points, the list's energies can be several meV off.", "In a separate calculation of its elastic constants at 0 K, a strain lowered the structure's energy, so it came out mechanically unstable. These values are for it undistorted.", "The crystal lies 8 meV per atom above another structure of this formula, one from the Materials Project in space group P-1.", "Spins are parallel out to 3.50 Å, and opposed in all of the Cu–Cu pairs at 4.92 Å and in all at 6.51 Å.", "This is the lowest state found from nine collinear starts. The list's distances and energies, per Cu, are from rougher runs with fewer k-points, on the structure relaxed from parallel spins. With the full k-points, and relaxed only where that promised a gain, this state lies 3.9 meV per Cu below parallel spins. Relaxing this order promised next to no gain, so its structure is the one to which the parallel start relaxed. The list leaves out further states, from −1.3 up.", "Without a U, the gap in r²SCAN of a compound with moments on an open d shell can be several times too narrow."]}}